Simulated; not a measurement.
{"formula": "RuSi4P4", "space_group": "P1", "property": "thermal expansion", "method": {"name": "the quasi-harmonic approximation to first order (Grüneisen's relation), by finite displacements in r²SCAN", "program": "The DFT code for the forces and stresses, with our own scripts for the phonons and their sums", "known_error": "In our test of r²SCAN on 31 insulators without moments, mostly simple and all bonded in three dimensions, the mean coefficient near 300 K was typically 9% from the measured one, and nine in ten were within 20%, while the seven whose axes were compared, all uniaxial, were typically 1 × 10⁻⁶/K off along an axis and 4 at worst, which a crystal that expands more may exceed."}, "notes": ["The phonons are frozen waves at 4 special wavevectors, in supercells of up to 18 atoms, with the crystal pulled and pushed by up to 0.8%.", "The modes and the stiffness are kept as at 0 K, so above 300 K a real crystal's coefficient usually rises further than these do.", "The full quasi-harmonic approximation, which lets the crystal soften as it swells and here, as a simplification, takes each frequency as a straight line in the strain, tends to overshoot in insulators.", "The listed modes are at the volume of 0 K, and their Grüneisen parameters are for pressure from all sides. A single mode's is less sure than a group's, above all at a low frequency.", "Left out are defects, melting and other changes of phase, and any anharmonicity beyond the modes' shift with strain.", "A mean coefficient is over the directions, and at one temperature unless a range is named. The bulk moduli are Reuss's bound. Those at 0 and 300 K are the static lattice's at those temperatures' volumes, so they have only the softening that comes from swelling. The modes are grouped by frequency, and their Grüneisen parameters are weighted by heat capacity. Those, the thermal pressures and any compliances are at the volume of 0 K with zero-point motion, and the mean coefficient is the thermal pressure over three times the modulus there.", "Wavevectors q are in the reciprocal axes of the conventional cell.", "The remaining notes are on the crystal's structure and ground state.", "The gap in r²SCAN is typically 20 to 30% too narrow, by our tests."], "structure": {"cell": {"a": 4.952, "b": 5.652, "c": 6.181, "alpha": 85.5, "beta": 68.24, "gamma": 70.65}, "sites": [["Ru", "1a", 0, 0, 0], ["Si", "1a", 0.2375, 0.3455, 0.4333], ["Si", "1a", 0.3599, 0.5967, 0.8812], ["Si", "1a", 0.6713, 0.777, 0.2267], ["Si", "1a", 0.845, 0.974, 0.6902], ["P", "1a", 0.1609, 0.0181, 0.3199], ["P", "1a", 0.3425, 0.2297, 0.7592], ["P", "1a", 0.6209, 0.4132, 0.1237], ["P", "1a", 0.7677, 0.6447, 0.5643]], "relaxed_in": "r²SCAN", "starting_structure": "a calculated one from the Materials Project"}, "values": {"mean_linear_expansion_at_300_K_1e-6_per_K": 4.8, "expansion_by_axis_at_300_K_1e-6_per_K": {"a": 4.5, "b": 5.3, "c": 4.7}, "principal_expansions_at_300_K_1e-6_per_K": [4.3, 4.7, 5.3], "mean_linear_expansion_by_temperature_1e-6_per_K": {"100 K": 1.2, "200 K": 3.5, "300 K": 4.8, "400 K": 5.4, "500 K": 5.7, "700 K": 5.9, "1000 K": 6.1, "1300 K": 6.2}, "mean_linear_expansion_from_300_to_1000_K_1e-6_per_K": 5.8, "fully_quasi_harmonic_expansion_at_300_K_1e-6_per_K": 4.8, "mean_gruneisen_parameter_at_300_K": 0.91, "mean_frequency_by_third_of_the_modes_cm-1": {"lowest": 183, "middle": 333, "highest": 469}, "gruneisen_parameter_by_third_of_the_modes": {"lowest": 0.4, "middle": 1.2, "highest": 1.3}, "part_of_mean_expansion_by_third_of_the_modes_1e-6_per_K": {"lowest": 0.8, "middle": 2.1, "highest": 1.9}, "thermal_pressure_at_300_K_MPa_per_K": 1.8, "zero_point_swelling_percent_of_volume": 0.5, "volume_at_300_K_Å3_per_atom": 16.94, "density_at_300_K_g_per_cm3": 3.67, "static_bulk_modulus_GPa": 128, "bulk_modulus_at_0_K_GPa": 126, "bulk_modulus_at_300_K_GPa": 125, "heat_capacity_at_constant_pressure_at_300_K_J_per_K_mol_atoms": 20.1, "specific_heat_at_300_K_J_per_g_K": 0.537, "calculated_wavevectors": [{"at": "q = (0, 0, 1/2)", "percent_of_zone": 25.0, "modes_as_cm-1_and_gruneisen_parameter": [[118, 0.2], [134, 0.8], [137, 0.3], [158, 0.5], [180, 0.86], [210, 0.38], [213, 0.28], [222, 0.57], [227, 0.04], [263, 0.63], [274, 1.2], [288, 1.2], [297, 0.83], [305, 1.54], [354, 1.25], [388, 1.23], [403, 1.39], [423, 1.6], [424, 1.32], [434, 1.55], [441, 1.43], [456, 1.39], [473, 1.12], [481, 1.34], [488, 1.28], [508, 1.12], [520, 1.01]]}, {"at": "q = (0, 1/2, 1/2)", "percent_of_zone": 25.0, "modes_as_cm-1_and_gruneisen_parameter": [[154, 0.8], [161, 0.8], [170, 0.41], [177, -0.05], [182, 0.01], [189, 0.08], [204, 0.56], [220, 0.05], [230, 0.49], [238, 1.3], [257, 1.16], [283, 1.22], [305, 1.37], [321, 1.23], [355, 1.21], [383, 1.55], [413, 1.47], [424, 1.28], [431, 1.34], [443, 1.47], [448, 1.36], [452, 1.37], [461, 1.33], [476, 1.13], [488, 1.21], [504, 1.21], [518, 0.98]]}, {"at": "q = (1/2, 0, 1/2)", "percent_of_zone": 25.0, "modes_as_cm-1_and_gruneisen_parameter": [[144, 0.3], [154, 0.0], [166, 0.2], [172, 0.6], [185, 0.0], [193, 0.65], [208, 0.8], [216, 0.43], [228, 0.57], [240, 0.95], [262, 1.37], [292, 1.24], [297, 1.16], [314, 1.09], [367, 0.88], [380, 1.38], [410, 1.32], [422, 1.39], [430, 1.4], [438, 1.31], [448, 1.49], [456, 1.51], [462, 1.35], [478, 1.19], [487, 1.29], [505, 1.26], [514, 0.99]]}, {"at": "q = (1/2, 1/2, 1/2)", "percent_of_zone": 25.0, "modes_as_cm-1_and_gruneisen_parameter": [[139, -0.3], [142, 0.3], [154, 0.2], [169, 0.5], [185, -0.08], [198, 0.34], [205, 0.59], [220, 0.67], [235, 0.81], [247, 0.66], [263, 1.09], [285, 1.16], [303, 1.58], [333, 1.24], [363, 1.15], [381, 1.26], [417, 1.34], [424, 1.49], [430, 1.39], [436, 1.34], [449, 1.35], [454, 1.36], [463, 1.34], [477, 1.18], [485, 1.28], [504, 1.26], [514, 0.97]]}]}, "ground_state": {"method": "r²SCAN", "program": "dft", "energy_above_hull_meV_per_atom": 0, "magnetic_order": "none"}, "notes_on_the_results": {"notes": ["As a check, a set that samples the zone more coarsely (one special wavevector, in a supercell of 18 atoms) gives a mean coefficient of 4.8 × 10⁻⁶/K and a mean Grüneisen parameter of 0.93, both at 300 K. In one direction the two sets' coefficients differ by up to 0.5 × 10⁻⁶/K. Both sets were chosen by the learned potentials PET-OMAD and PET-MAD, which give 4.6 and 4.0 × 10⁻⁶/K for the mean coefficient at 300 K, on structures that the potentials relaxed and DFT didn't.", "In the coarser set of wavevectors, the Grüneisen parameters of the groups of modes differ by up to 0.06, and their mean frequencies by up to 3%.", "Modes with a negative Grüneisen parameter cancel under 1% of what the rest adds to the mean coefficient. In the coarser set that share is 0%.", "In so low a symmetry the expansion's principal directions needn't be the cell's axes. That of the lowest coefficient lies at 31° to a, 85° to b and 89° to c, and that of the highest at 69° to a, 9° to b and 87° to c. At the rate that holds at 300 K, α changes by +0.01°, β changes by 0.00° and γ changes by −0.02° for each 1000 K.", "In DFT the crystal has no imaginary mode at the wavevectors that were calculated for these numbers, near the volume that zero-point motion gives it. It is stable throughout the zone in the learned potentials PET-OMAD, PET-MAD and PET-OMat, on structures that the potentials relaxed and DFT didn't.", "A separate calculation of its harmonic spectrum, by frozen waves, found no imaginary mode at its own wavevectors."]}, "run_times": {"this_property": ["The learned potential PET-OMAD, relaxation, and quasi-harmonic phonons in supercells (9-atom unit cell): 3.0 min on 4 vCPUs (AMD EPYC).", "The learned potential PET-MAD, relaxation, and quasi-harmonic phonons in supercells (9-atom unit cell): 3.5 min on 4 vCPUs (AMD EPYC).", "The learned potential PET-OMat, relaxation, and quasi-harmonic phonons in supercells (9-atom unit cell): 3.1 min on 4 vCPUs (AMD EPYC).", "r²SCAN single point, 106 runs (9 atoms, 168 k-points): 8 to 59 s each on 4 vCPUs, summing to 34 min.", "r²SCAN single point, 1296 runs (18 atoms): from 7 s (84 k-points) to 60 s (96 k-points) on 16 vCPUs (Intel Xeon), summing to 5.9 h.", "Together these used 98 vCPU-hours."]}}